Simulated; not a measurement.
{"formula": "MgMoO4", "space_group": "Cmcm", "property": "refractive index and optical absorption", "method": {"name": "r²SCAN by independent particles, moved to HSE06's gap, without excitons, local fields, phonons or spin–orbit coupling", "program": "dft", "known_error": "In our tests on 54 crystals with direct gaps over 1.2 eV, it missed the refractive index measured below the gap by 3% on average, while Abbe numbers were about a quarter too high, and absorption near the edge was often only half the measured."}, "notes": ["The onsets share the error of HSE06's gap. In our tests on 35 oxides of early transition metals to which it gave over 4 eV, HSE06's gap was always wider than the measured one, mostly an edge of absorption, by 1.0 eV on average.", "Coordinates of k are in the reciprocal axes of the conventional cell.", "The remaining notes are on the crystal's structure and ground state.", "In a wide-gap oxide of Ti, V, Nb, Ta, Mo or W, the gap in r²SCAN is typically 0 to 15% below the measured edge of absorption, by our tests."], "caution": "The crystal's structure or ground state is in some doubt; see the notes after the results.", "structure": {"cell": {"a": 5.738, "b": 8.616, "c": 6.351}, "sites": [["Mg", "4a", 0, 0, 0], ["Mo", "4c", 0, 0.3562, 0.25], ["O", "8f", 0, 0.2376, 0.0296], ["O", "8g", 0.2421, 0.9763, 0.25]], "relaxed_in": "r²SCAN", "starting_structure": "a calculated one from the Open Quantum Materials Database"}, "values": {"refractive_index_at_long_wavelengths": 1.95, "electronic_permittivity": 3.8, "refractive_index_at_589_nm": 1.99, "refractive_index_at_589_nm_by_polarisation": {"along a": 1.96, "along b": 2.0, "along c": 2.01}, "birefringence_at_long_wavelengths": 0.042, "birefringence_at_589_nm": 0.042, "abbe_number": 32, "onset_of_direct_absorption_at_1_per_μm_eV": 5.5, "onset_above_band_gap_eV": 0.07, "onset_of_direct_absorption_at_10_per_μm_eV": 5.73, "direct_absorption_at_589_nm_per_μm": 0, "efficiency_of_an_ideal_solar_cell_0.5_μm_thick_by_direct_absorption_percent": 0.0}, "measured": ["Measured on MgMoO4 (C2/m): refractive index 1.83 (powder, at 589 nm, middle principal value, grain immersion in white light).", "Measured on MgMoO4 (C2/m): refractive index 1.82 (powder, at 589 nm, least principal value, grain immersion in white light).", "Measured on MgMoO4 (C2/m): refractive index 1.84 (powder, at 589 nm, greatest principal value, grain immersion in white light)."], "ground_state": {"method": "r²SCAN", "program": "dft", "energy_above_hull_meV_per_atom": 8, "magnetic_order": "none"}, "notes_on_the_results": {"notes": ["Every transition is moved up by 1.11 eV, which makes the least direct gap 5.48 eV, as in HSE06. The band gap in HSE06 is 5.43 eV, and without phonons nothing is absorbed between the two.", "The transition across r²SCAN's least direct gap, at the zone-boundary point k = (0, 1, 0), is weak: its Kane energy 2|p|²/m is 0.77 eV, as a mean over polarisations (0.00 along a, 0.00 along b and 2.3 along c). The first transition at that point whose mean Kane energy is 1 eV or more lies 0.50 eV higher.", "Some polarisation reaches 1 per μm at 5.48 eV, and at 5.71 eV all of them do, a spread of 0.23 eV. By axis, it is first reached at 5.61 eV along a, 5.71 eV along b and 5.48 eV along c.", "Up to 12 eV, the mean ε₂, smoothed, has peaks of 7.6 at 6.3 eV, 5.2 at 8.3 eV and 6.3 at 9.7 eV.", "The remaining notes are on the crystal's structure and ground state.", "The crystal lies 8 meV per atom above another structure of this formula, a measured one (COD 2300504) in space group C2/m."]}, "run_times": {"this_property": ["HSE06 single point with band energies (12 atoms, 45 k-points, bands at 6 k-points): 11 s on 16 vCPUs (AMD EPYC).", "r²SCAN single point with independent-particle optics, 2 runs (12 atoms, 128 k-points): 9 s (1 k-point for the optics, 31 empty bands) and 89 s (45 empty bands) on 4 vCPUs (AMD EPYC).", "Together these used 9.5 vCPU-minutes."]}}